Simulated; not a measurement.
{"formula": "ZnInF3", "space_group": "Cmcm", "property": "surface energy and band edges", "of": {"face": "(0 1 0)", "termination": "In, with 2 F at 1.25 Å beneath it as cut"}, "method": {"name": "r²SCAN+rVV10 on a slab, with HSE06 for the band edges that are marked so", "program": "dft", "known_error": "In our tests on ten faces, ionisation energies were on average 0.4 eV off in HSE06 and 0.8 in r²SCAN, and up to 1.1 and 1.7 too low (MgO), and seven faces' affinities 0.3 and 0.4 eV off on average, and up to 0.9 and 1.2; the surface energy is untested."}, "notes": ["Layers, chains or molecules can stay where the learned potential left them, with forces under the limit, so the outer atoms' moves are unsure.", "The cut breaks no bond between nearest neighbours.", "The slab is bare and stoichiometric. A learned potential (PET-OMat) chose its cut and starting positions, from which r²SCAN+rVV10 relaxed it, with its middle held. A reconstruction may have been missed."], "caution": "The crystal's structure or ground state is in some doubt; see the notes after the results.", "values": {"surface_energy_J_per_m2": 0.22, "cleavage_energy_meV_per_A2": 28.0, "ionisation_energy_eV": 4.49, "electron_affinity_eV": 4.06, "ionisation_energy_hse06_eV": 4.48, "electron_affinity_hse06_eV": 3.88, "gap_at_face_eV": 0.43, "tensile_surface_stress_averaged_over_directions_N_per_m": -0.1, "outer_atoms_move_out_from_slab_middle_A": {"In": -0.14}}, "structure": {"cell": {"a": 3.033, "b": 12.036, "c": 7.933}, "sites": [["Zn", "4a", 0, 0, 0], ["In", "4c", 0, 0.2834, 0.25], ["F", "4c", 0, 0.9673, 0.25], ["F", "8f", 0, 0.3876, 0.514]], "relaxed_in": "r²SCAN+rVV10", "starting_structure": "a calculated one from the Alexandria database", "slab": {"atoms": 40, "thickness_A": 24.1, "surface_cell": {"a": 3.03, "b": 7.93, "gamma": 90.0}}}, "ground_state": {"method": "r²SCAN+rVV10", "program": "dft", "energy_above_hull_meV_per_atom": 62, "magnetic_order": "none"}, "notes_on_the_results": {"notes": ["The remaining notes are on the crystal's structure and ground state.", "In r²SCAN+rVV10, a gap as narrow as this crystal's is often half the real one, or less."]}, "run_times": {"this_property": ["The learned potential PET-OMat, first guess at the structure, which DFT may not use (10 atoms): 13 s on 4 vCPUs (AMD EPYC).", "The learned potential PET-OMat, screening and relaxations of candidate slabs, 3 runs (at most 128 atoms): from 2.2 min (1 face) to 11 min (14 faces) on 16 vCPUs (AMD EPYC), summing to 16 min.", "r²SCAN+rVV10 relaxation in a fixed cell, 6 runs (cell with vacuum): from 18 s (30 atoms, 24 k-points, 6 steps) to 94 s (60 atoms, 16 k-points, 6 steps) on 16 vCPUs (AMD EPYC), summing to 4.9 min.", "r²SCAN+rVV10 single point, 12 runs: from 12 s (30 atoms, 12 k-points, cell with vacuum) to 2.7 min (60 atoms, 72 k-points, cell with vacuum) on 16 vCPUs, summing to 9.4 min.", "r²SCAN+rVV10 single point, 4 runs: from 17 s to 22 s (both of those: 10 atoms, 240 k-points) on 4 vCPUs (AMD EPYC), summing to 82 s.", "r²SCAN+rVV10 single point with band energies, 3 runs (cell with vacuum): from 34 s (40 atoms, 40 k-points, bands at 28 k-points) to 3.1 min (60 atoms, 20 k-points, bands at 25 k-points) on 16 vCPUs, summing to 4.6 min.", "r²SCAN+rVV10 single point with band energies, 2 runs (10 atoms, bands at 1 k-point): 11 s (108 k-points) and 12 s (144 k-points) on 4 vCPUs (AMD EPYC).", "HSE06 single point with band energies (10 atoms, 108 k-points, bands at 4 k-points): 25 s on 16 vCPUs (AMD EPYC).", "HSE06 single point, 3 runs (cell with vacuum): from 44 s (30 atoms, 18 k-points) to 82 s (40 atoms, 6 k-points) on 16 vCPUs, summing to 3.3 min.", "Together these used 10 vCPU-hours.", "These runs were for 3 cuts of its faces together."]}}